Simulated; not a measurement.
{"formula": "TmNi2P2", "space_group": "I4/mmm", "property": "vacancy", "of": {"defect": "Ni vacancy", "charge": 0}, "method": {"name": "r²SCAN supercell, relaxed in a fixed cell", "program": "our DFT code", "known_error": "In 25 pure metals the vacancy's energy was 0.3 eV from the measured one on average and up to 1.1 eV off; no alloy or metallic compound was checked, and of magnetic compounds only two oxides, whose O vacancies were 0.3 and 0.9 eV too high."}, "notes": ["It is in a supercell of 60 atoms that repeats every 9.3 Å.", "The 4f electrons of Tm are held in the core, so their moments are left out, and their number can't change beside a vacancy.", "In the compound the chemical potential of Ni is at most its element's, and wherever it is lower, the vacancy costs less by as much.", "The remaining notes are on the crystal's structure and ground state.", "Tm is calculated as trivalent, with its 4f electrons held in the core, so their moment and levels are left out. Its PAW file is pslibrary's, regenerated with an added f projector that was set by agreement with VASP."], "values": {"formation_energy_with_its_atom_put_in_its_element_eV": 0.66, "the_same_with_no_atom_moved_eV": 0.77, "element_as": "ferromagnetic fcc Ni (space group Fm-3m)", "change_of_net_moment_without_4f_moments_muB": 0.0}, "structure": {"cell": {"a": 3.828, "c": 9.248}, "sites": [["Tm", "2a", 0, 0, 0], ["Ni", "4d", 0, 0.5, 0.25], ["P", "4e", 0, 0, 0.3773]], "relaxed_in": "r²SCAN", "starting_structure": "a calculated one from the Materials Project"}, "ground_state": {"method": "r²SCAN", "program": "our DFT code", "energy_above_hull_meV_per_atom": 0, "magnetic_order_without_4f_moments": "none"}, "notes_on_the_results": {"notes": ["Relaxing moves the nearest atoms: 4 P by 0.06 Å inwards.", "A learned potential (PET-OMat) gave DFT its first guess, and found no other low minimum by pushing the atoms around this vacancy."]}, "run_times": {"this_property": ["The learned potential PET-OMat, relaxations of a supercell with a vacancy (59 atoms, 1 defect position): 25 s on 16 vCPUs (AMD EPYC).", "Our DFT code, r²SCAN relaxation in a fixed cell, 2 runs (3×3×3 k-mesh, 4 steps): 62 s (59 atoms) and 65 s (60 atoms) on 16 vCPUs (AMD EPYC).", "Our DFT code, r²SCAN single point, 4 runs (59 atoms): from 65 s (3×3×3 k-mesh) to 5.5 min (180 k-points) on 16 vCPUs (AMD EPYC), summing to 10 min.", "Our DFT code, r²SCAN single point, 2 runs (5 atoms): 12 s (324 k-points) and 57 s (2,160 k-points) on 4 vCPUs (AMD EPYC).", "Together these used 3.5 vCPU-hours.", "Its runs, timed or not, include those on the perfect crystal, but not any shared ones behind its element's energy."]}}